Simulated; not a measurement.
{"formula": "Rb6Au4F", "space_group": "P4/mnc", "property": "Bader charges", "method": {"name": "r²SCAN, with Bader's analysis of the density", "program": "our DFT code", "known_error": "In our tests on over 100 crystals, our DFT code's and VASP's mean charges of an element differed by 0.01 e in the median, and by about 0.3 e at most, in perchlorates, where our DFT code's match a calculation with all the electrons."}, "notes": ["A Bader charge is not an oxidation state: in a salt it's usually smaller, and in an alloy it also counts how the atoms share the space.", "Our own script averages the atoms' charges, and gives any maximum of the density on a bond between two like atoms of a non-metal or metalloid to those atoms.", "Electrons between the atoms, as in an electride, count as an atom's unless the density has a maximum there.", "The values leave out spin–orbit coupling."], "values": {"mean_charges_e": {"Rb": 0.75, "Au": -0.9, "F": -0.89}, "mean_basin_volumes_Å3": {"Rb": 31.1, "Au": 46.6, "F": 17.6}}, "structure": {"cell": {"a": 8.788, "c": 10.109}, "sites": [["Rb", "4e", 0, 0, 0.2637], ["Rb", "8h", 0.1411, 0.299, 0], ["Au", "8g", 0.1149, 0.6149, 0.25], ["F", "2a", 0, 0, 0]], "relaxed_in": "r²SCAN", "starting_structure": "a calculated one from the Alexandria database"}, "ground_state": {"method": "r²SCAN", "program": "our DFT code", "energy_above_hull_meV_per_atom": 11, "magnetic_order": "none"}, "notes_on_the_results": {"notes": ["The remaining notes are on the crystal's structure and ground state.", "The ground state's Fermi level lies about 0.8 eV above a gap of about 1.1 eV, with 2 electrons between them for every 22 atoms."]}, "run_times": {"this_property": ["Our DFT code, r²SCAN single point with Bader charges (22 atoms, 108 k-points): 14 s on 16 vCPUs (AMD EPYC)."]}}